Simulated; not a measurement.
{"formula": "CaGa2As2", "space_group": "P6_3/mmc", "property": "point defect", "of": {"defect": "Sn on As's site"}, "method": {"name": "HSE06 supercell at one k-point, with the atoms held where r²SCAN left them after a search in PBEsol, and corrected for its size", "program": "VASP 6.6.1, with our DFT code for the band gap and the permittivities, and pydefect 0.10.1 for the correction"}, "notes": ["Charges from +1 to −1 were calculated, in a supercell of 70 atoms whose images lie 10.5 Å apart. There, at one mean-value k-point, away from Γ, VASP relaxed eight defect structures with PBEsol, and then, with r²SCAN, the best at each charge that the defect held. A relaxation stops, often at its first step in the second functional, once it is predicted to gain under 4 meV more in the first or 8 meV in the second, and that gain is counted. One that runs out of steps may have up to 50 meV left. The size correction (after Kumagai and Oba) uses a static permittivity of 16 to 20 by axis, from our DFT code's perturbation theory with r²SCAN. That functional gives this crystal a direct gap of only 0.44 eV, so the permittivity is a rough one, from a coarse k-mesh that avoids the points of high symmetry.", "Only the nearest neighbours are listed, so longer bonds may be left out.", "A shallow level's depth isn't the hybrid's own, since the model takes its mass and permittivity from the study in r²SCAN."], "caution": "The crystal's structure or ground state is in some doubt; see the notes after the results.", "structure": {"cell": {"a": 3.975, "c": 16.729}, "sites": [["Ca", "2a", 0, 0, 0], ["Ga", "4f", "1/3", "2/3", 0.1769], ["As", "4f", "1/3", "2/3", 0.6153]], "relaxed_in": "r²SCAN", "starting_structure": "a guess, made by putting other elements into another crystal's structure, and relaxing or resizing it with learned potentials"}, "values": {"host_band_gap_eV": 0.48, "stable_charges": [0, -1], "transition_levels": [{"charges": "0/-1", "above_valence_band_eV": 0.0, "below_conduction_band_eV": 0.48, "kind": "shallow acceptor"}]}, "ground_state": {"method": "r²SCAN", "program": "our DFT code", "energy_above_hull_meV_per_atom": 0, "magnetic_order": "none"}, "notes_on_the_results": {"notes": ["VASP then ran HSE06 on two of the defect's structures and on the perfect cell, with the atoms held. Those are the states that were stable in r²SCAN or might become so, and the hybrid hasn't tested any other charge. The valence-band top is the perfect cell's highest level, moved by r²SCAN's step from its k-point to the true top, and the gap of 0.5 eV is HSE06's by our DFT code.", "As the Fermi level rises through the gap, the defect's charge goes from 0 to −1. (0/−1) is shallow: no deeper state of its hole was found, and a hydrogen-like model with a calculated band mass of 0.15 free-electron masses binds it by under 0.01 eV. No positive state was found to be stable in the gap.", "Counting from the valence-band top, the study from r²SCAN's energies, in the same gap, has (0/−1) shallow, under 0.01 eV from the valence-band top by a hydrogen-like model.", "At a charge of −1, it has 3 Ga at 2.59 Å and 3 Ca at 3.06 Å, where As had 3 Ga at 2.52 Å and 3 Ca at 3.00 Å.", "The remaining notes are on the crystal's structure and ground state.", "In r²SCAN, a gap as narrow as this crystal's is often half the real one, or less."], "on_the_method": {"known_error": "Only two deep acceptors' levels were checked, which were 0.06 and 0.13 eV deeper than measured."}}, "run_times": {"this_property": ["Our DFT code, r²SCAN single point (10 atoms, 72 k-points): 11 s on 4 vCPUs (Intel Xeon).", "Our DFT code, HSE06 single point with band energies, 2 runs (10 atoms, 98 k-points): 47 s (bands at 1 k-point) and 58 s (bands at 3 k-points) on 16 vCPUs (AMD EPYC).", "Our DFT code, r²SCAN single point with band energies (10 atoms, 128 k-points, bands at 4 k-points): 11 s on 4 vCPUs (Intel Xeon).", "Our DFT code, r²SCAN DFPT permittivity and Born charges with their ground state (10 atoms, 72 k-points): 87 s on 16 vCPUs (AMD EPYC).", "Our DFT code, r²SCAN DFPT Γ-point phonons with their ground state (10 atoms, 72 k-points): 12 min on 16 vCPUs (Intel Xeon).", "pydefect, finite-size charge corrections, 9 runs: 2 to 3 s each on 4 vCPUs, summing to 20 s.", "Its runs, timed or not, include those on the perfect crystal, and the semilocal search for the defect's structures."]}}